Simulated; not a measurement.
{"formula": "Sc2CBi", "space_group": "R-3m", "property": "Bader charges", "method": {"name": "r²SCAN, with Bader's analysis of the density", "program": "our DFT code", "known_error": "In our tests on over 100 crystals, our DFT code's and VASP's mean charges of an element differed by 0.01 e in the median, and by about 0.3 e at most, in perchlorates, where our DFT code's match a calculation with all the electrons."}, "notes": ["A Bader charge is not an oxidation state: in a salt it's usually smaller, and in an alloy it also counts how the atoms share the space.", "Our own script averages the atoms' charges, and gives any maximum of the density on a bond between two like atoms of a non-metal or metalloid to those atoms.", "Electrons between the atoms, as in an electride, count as an atom's unless the density has a maximum there.", "The values leave out spin–orbit coupling."], "caution": "The crystal's structure or ground state is in some doubt; see the notes after the results.", "structure": {"cell": {"a": 3.452, "c": 21.949}, "sites": [["Sc", "6c", 0, 0, 0.2798], ["C", "3a", 0, 0, 0], ["Bi", "3b", 0, 0, 0.5]], "relaxed_in": "r²SCAN", "starting_structure": "a calculated one from the Alexandria database"}, "values": {"mean_charges_e": {"Sc": 1.63, "C": -2.31, "Bi": -0.95}, "mean_basin_volumes_Å3": {"Sc": 11.1, "C": 19.2, "Bi": 34.2}}, "ground_state": {"method": "r²SCAN", "program": "our DFT code", "energy_above_hull_meV_per_atom": 10, "magnetic_order": "none"}, "notes_on_the_results": {"notes": ["The remaining notes are on the crystal's structure and ground state.", "The crystal lies 10 meV per atom above another structure of this formula, one from OQMD in space group P6_3/mmc."]}, "run_times": {"this_property": ["Our DFT code, r²SCAN single point with Bader charges (4 atoms, 3,200 k-points): 16 s on 4 vCPUs (AMD EPYC)."]}}